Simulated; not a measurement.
{"formula": "Ag2ZnGeSe4", "space_group": "I-4", "property": "point defect", "of": {"defect": "Ag vacancy", "site": ["Ag", "2c", 0, 0.5, 0.25]}, "method": {"name": "DD-RSH-CAM supercell at one k-point, with the atoms held where r²SCAN left them after a search in PBEsol, and corrected for its size", "program": "VASP 6.6.1, with our DFT code for the band gap and the permittivities, and pydefect 0.10.1 for the correction", "known_error": "This sort of defect wasn't checked systematically, but donors' levels deeper than 0.1 eV were 0.4 eV from measured ones on average, and anion vacancies' 0.2 eV."}, "notes": ["Charges from +1 to −1 were calculated, in a supercell of 48 atoms whose images lie 11.0 Å apart. There, at one mean-value k-point, away from Γ, VASP relaxed nine defect structures with PBEsol, and then, with r²SCAN, the best at each charge that the defect held. A relaxation stops, often at its first step in the second functional, once it is predicted to gain under 4 meV more in the first or 8 meV in the second, and that gain is counted. One that runs out of steps may have up to 50 meV left. The size correction (after Kumagai and Oba) uses a static permittivity of 11.1 to 11.2 by axis. Of two sites it is on the one that is lowest at a charge of −1, by 0.02 eV in PBEsol. Its other charges were started only there, and on another site its levels may differ.", "Only the nearest neighbours are listed, so longer bonds may be left out.", "The remaining notes are on the crystal's structure and ground state.", "r²SCAN puts Cu's and Ag's filled d levels too high, so such a compound's gap is typically 0.6 to 1.1 eV too narrow, and can close."], "caution": "Some of these results are doubtful; see the notes after them.", "structure": {"cell": {"a": 6.005, "c": 11.012}, "sites": [["Ag", "2a", 0, 0, 0], ["Ag", "2c", 0, 0.5, 0.25], ["Zn", "2b", 0, 0, 0.5], ["Ge", "2d", 0, 0.5, 0.75], ["Se", "8g", 0.2171, 0.2576, 0.6261]], "relaxed_in": "r²SCAN", "starting_structure": "a guess, made by putting other elements into another crystal's structure, and relaxing or resizing it with learned potentials"}, "values": {"host_band_gap_eV": 1.67, "stable_charges": [1, -1], "further_charges_may_be_stable": true, "transition_levels": [{"charges": "+1/-1", "above_valence_band_eV": 0.1, "below_conduction_band_eV": 1.57}]}, "ground_state": {"method": "r²SCAN", "program": "our DFT code", "energy_above_hull_meV_per_atom": 0, "magnetic_order": "none"}, "notes_on_the_results": {"notes": ["VASP then ran DD-RSH-CAM on three of the defect's structures and on the perfect cell, with the atoms held. Those are the states that were stable in r²SCAN or might become so, and the hybrid hasn't tested any other charge. The valence-band top is the perfect cell's highest level, moved by r²SCAN's step from its k-point to the true top, and the gap of 1.7 eV is DD-RSH-CAM's by our DFT code. DD-RSH-CAM's share of exact exchange falls from 100% at short range to 12% at long range, which is the inverse of the crystal's electronic permittivity, and is half way between at 0.4 Å.", "As the Fermi level rises through the gap, the defect's charge goes from +1 to −1. (+1/−1) lies 0.10 eV above the valence-band top and 1.57 eV below the conduction-band bottom. It takes more than one electron at once, but there the charge 0 lies 0.05 eV higher by a hydrogen-like estimate, so near that a negative U isn't shown.", "Counting from the valence-band top, the study from r²SCAN's energies, in HSE06's gap of 1.3 eV, has (0/−1) shallow, about 0.045 eV from the valence-band top by a hydrogen-like model.", "At a charge of −1, its 4 nearest Se (at first 2.67 Å away) move about 0.15 Å inwards. At a charge of +1, one Se atom nearby moves 1.1 Å, and then has 1 Se at 2.39 Å, 1 Ge at 2.51 Å and 1 Ag at 2.68 Å, while one other Se atom moves 0.8 Å.", "In DD-RSH-CAM some of the charge is in a band at a charge of 0, so that state is left out.", "A charge of 0 came out stable in r²SCAN, and here its energy is only an estimate, so the level that skips it may be false.", "The level (+1/−1) lies so near the valence-band top that the charge +1 may not be stable."]}, "run_times": {"this_property": ["Our DFT code, r²SCAN DFPT permittivity and Born charges with their ground state (8 atoms, 200 k-points, further k-points of its own for the field's response): 61 s on 16 vCPUs (AMD EPYC).", "Our DFT code, RPA@r²SCAN dielectric matrix at one q-point with its ground state (8 atoms, 4 k-points, 828 empty bands, 150 eV screening cutoff): 18 s on 16 vCPUs (AMD EPYC).", "Our DFT code, DD-RSH-CAM single point (8 atoms, 75 k-points): 95 s on 16 vCPUs (Intel Xeon).", "Our DFT code, DD-RSH-CAM's screened stand-in single point with band energies (8 atoms, 75 k-points, bands at 2 k-points): 90 s on 16 vCPUs (AMD EPYC).", "Our DFT code, r²SCAN single point (8 atoms, 4×4×4 k-mesh): 9 s on 4 vCPUs (AMD EPYC).", "Our DFT code, HSE06 single point with band energies (8 atoms, 75 k-points, bands at 2 k-points): 84 s on 16 vCPUs (AMD EPYC).", "Our DFT code, r²SCAN single point with band energies (8 atoms, 5×5×5 k-mesh, bands at 4 k-points): 14 s on 4 vCPUs (AMD EPYC).", "Our DFT code, r²SCAN DFPT Γ-point phonons, permittivity and Born charges with their ground state (8 atoms, 200 k-points, further k-points of its own for the field's response): 1.9 min on 16 vCPUs (AMD EPYC).", "pydefect, finite-size charge corrections, 11 runs: 2 to 3 s each on 4 vCPUs, summing to 23 s.", "Its runs, timed or not, include those on the perfect crystal, and the semilocal search for the defect's structures."]}}